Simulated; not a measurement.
{"formula": "K2CuNbS4", "space_group": "Fddd", "property": "the gap and the moments in a hybrid functional", "method": {"name": "a hybrid functional, starting from the crystal as relaxed in r²SCAN+rVV10", "program": "dft", "settings": {"hybrid": "r2SCANh"}, "run_in": "r²SCANh", "as_run": ["The DFT code calculated the crystal as relaxed in r²SCAN+rVV10, with no atom moved, in r²SCANh, which has 10% exact exchange at every range, with the rest of exchange and correlation from r²SCAN."], "in_general": "Bands and any moments are made self-consistent in the hybrid from the ground state's magnetic order, with atoms held and without spin–orbit coupling. The less a crystal screens, the more exact exchange it needs. In our tests against 125 nonmagnetic solids' measured gaps, HSE06 was mostly nearer where PBE0 gave under 5 eV, which averaged 0.5 too wide. PBE0 was nearer above. Beyond 6.5 eV both fell short. The DFT code gives the levels and the moments, and our own scripts find the band edges among them."}, "notes": ["The DFT code calculated the crystal as relaxed in r²SCAN+rVV10, with no atom moved, in r²SCANh, which has 10% exact exchange at every range, with the rest of exchange and correlation from r²SCAN."], "values": {"band_gap_by_r²SCANh_in_eV": 2.88}, "structure": {"origin_choice": 2, "cell": {"a": 5.525, "b": 12.969, "c": 22.868}, "sites": [["K", "16g", 0.125, 0.125, 0.446], ["Cu", "8a", 0.125, 0.125, 0.125], ["Nb", "8b", 0.125, 0.125, 0.625], ["S", "32h", 0.1196, 0.2732, 0.9313]], "relaxed_in": "r²SCAN+rVV10", "starting_structure": "a measured one from the Crystallography Open Database"}, "notes_on_the_results": {"notes": ["Band gap (r²SCANh): 2.88 eV, indirect, from a point near k = (0.47, 0, 0) to a point near k = (0, 0, 0.72). The least direct gap is 3.09 eV, at a point near k = (0.47, 0, 0). r²SCAN+rVV10's own gap is 2.20 eV, and its least direct gap is 2.41 eV. Here k is in the reciprocal axes of the conventional cell."]}, "run_times": {"this_calculation": ["r²SCANh single point with band energies (16 atoms, 30 k-points, bands at 5 k-points): 26 s on 16 vCPUs (AMD EPYC)."]}}